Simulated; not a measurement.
{"formula": "CrMoS4", "space_group": "P-6m2", "property": "band gap", "method": {"name": "HSE06, without phonons or spin–orbit coupling", "program": "dft", "known_error": "In our tests on 44 magnetic insulators of 3d metals, HSE06 missed the measured gap, mostly an edge of absorption, by 0.7 eV on average, and was usually too wide."}, "notes": ["Whether the gap is direct is judged in the zone of the magnetic cell, which is 4 times as large as the crystal's primitive cell and folds its bands.", "HSE06 can open a false gap in a magnetic chalcogenide, pnictide or intermetallic compound of V, Cr, Fe, Co or Ni that is really a metal, or make a real gap far too wide: in one of our tests three times the measured one.", "The remaining notes are on the crystal's structure and ground state.", "r²SCAN+rVV10 can give a metal moments that are too large, or that the real one lacks, and can choose the wrong order."], "caution": "The crystal's structure or ground state is in some doubt; see the notes after the results.", "structure": {"cell": {"a": 3.154, "c": 12.312}, "sites": [["Cr", "1a", 0, 0, 0], ["Mo", "1b", 0, 0, 0.5], ["S", "2h", "1/3", "2/3", 0.1173], ["S", "2i", "2/3", "1/3", 0.3732]], "relaxed_in": "r²SCAN+rVV10", "starting_structure": "a calculated one from the Open Quantum Materials Database"}, "values": {"band_gap_eV": 0.13, "gap_type": "indirect", "least_direct_gap_eV": 0.59}, "ground_state": {"method": "r²SCAN+rVV10", "program": "dft", "energy_above_hull_meV_per_atom": 95, "band_gap_eV": 0.0, "magnetic_order": "antiferromagnetic"}, "notes_on_the_results": {"notes": ["The remaining notes are on the crystal's structure and ground state.", "A non-collinear magnetic order, of which none was calculated, is likely to be lower.", "The ground state's bands, in r²SCAN+rVV10, touch or overlap only slightly, and that functional can close a real gap."]}, "run_times": {"this_property": ["HSE06 single point with band energies, 3 runs (24 atoms, 75 k-points, spin-polarised): from 2.9 min (bands at 9 k-points) to 5.5 min (bands at 18 k-points) on 32 vCPUs (AMD EPYC), summing to 14 min.", "PBEsol+U single point, 4 runs (24 atoms, 8 k-points, spin-polarised): 11 to 20 s each on 4 vCPUs (AMD EPYC), summing to 60 s.", "PBEsol+U search for the lowest filling of the orbitals (24 atoms, 8 k-points, spin-polarised, light settings): 3.1 min on 4 vCPUs (AMD EPYC).", "HSE06 single point with band energies (24 atoms, 75 k-points, bands at 9 k-points, spin-polarised): 15 min on 32 vCPUs (AMD EPYC).", "Together these used 15 vCPU-hours."]}}